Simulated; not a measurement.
{"material": "amorphous Si₇₈B₁₃Ca₉ oxynitride with 10% N", "nominal_atomic_percent": {"B": 4.72, "Ca": 3.26, "N": 6.37, "O": 57.36, "Si": 28.29}, "how_its_cells_were_made": "The learned potential PET-MAD-S 1.6 cooled 6 melts of about 100 atoms (starting temperature 4300 to 4500 K) at 120 K/ps, with its pressure corrected to DFT's, to 45% of their starting temperature, and then to 300 K in a few ps. VASP, in r²SCAN+rVV10 without spin, then relaxed each glass's atoms and volume at 0 K. Springs kept the hot anions from pairing. So fast a quench leaves more disorder than a real glass has, and the composition may really crystallise or unmix.", "cell": "Number 3 of 6. One cell's values scatter about the glass's.", "atoms_in_the_cell": {"B": 5, "Ca": 3, "N": 7, "O": 58, "Si": 29}, "structure": {"method": "A learned potential's quench, last relaxed in r²SCAN+rVV10 by our DFT code.", "cubic_cell_side_angstrom": 11.07, "positions_angstrom": {"B": [[7.76, 3.51, 5.17], [6.11, 7.19, 10.93], [4.51, 9.82, 4.53], [5.06, 6.4, 2.04], [2.68, 2.18, 7.96]], "Ca": [[4.85, 1.06, 6.44], [4.53, 3.48, 3.52], [6.53, 9.65, 2.58]], "N": [[5.87, 9.83, 4.9], [10.86, 9.54, 1.79], [5.82, 6.12, 0.81], [0.22, 7.33, 8.65], [5.68, 3.06, 1.5], [6.49, 4.28, 5.03], [6.63, 5.68, 7.17]], "O": [[4.92, 7.77, 2.42], [1.7, 5.49, 7.03], [6.4, 4.1, 10.15], [1.42, 8.82, 6.66], [6.66, 1.8, 8.8], [11.01, 4.56, 8.75], [11.0, 5.11, 4.54], [4.17, 9.55, 0.57], [8.3, 9.2, 6.09], [8.86, 8.81, 3.63], [0.25, 7.2, 2.97], [4.14, 9.97, 3.18], [0.75, 3.82, 2.4], [8.06, 2.24, 4.78], [8.9, 0.61, 8.38], [0.69, 2.44, 4.61], [1.67, 3.17, 10.85], [2.16, 5.52, 9.59], [2.17, 9.47, 9.07], [0.28, 1.45, 9.32], [7.9, 6.85, 4.96], [0.26, 1.58, 1.02], [5.89, 0.2, 0.81], [10.04, 10.87, 10.6], [8.45, 7.42, 8.28], [4.61, 10.47, 9.48], [3.96, 4.43, 11.01], [1.92, 6.83, 4.93], [7.03, 10.35, 9.79], [3.49, 9.79, 5.47], [1.19, 9.38, 4.04], [6.31, 8.53, 0.21], [8.72, 4.34, 5.74], [2.32, 8.36, 1.87], [6.68, 10.91, 7.19], [4.48, 5.46, 2.74], [10.37, 7.53, 5.42], [3.05, 0.82, 8.1], [9.51, 0.3, 3.63], [6.14, 6.89, 9.58], [10.2, 3.83, 0.27], [9.46, 2.72, 2.55], [7.29, 1.14, 2.59], [10.83, 10.0, 8.27], [9.58, 8.34, 10.57], [6.18, 8.33, 7.31], [1.99, 2.52, 6.85], [4.98, 3.17, 6.93], [7.72, 1.98, 0.07], [3.36, 1.67, 4.76], [4.17, 5.56, 6.02], [2.38, 4.35, 4.58], [3.11, 3.09, 8.85], [1.33, 0.21, 5.76], [8.73, 3.44, 9.19], [2.34, 0.55, 10.63], [8.53, 10.02, 1.45], [9.36, 5.89, 10.13]], "Si": [[1.15, 1.64, 10.72], [6.83, 7.08, 8.15], [2.6, 5.56, 5.69], [1.86, 9.8, 5.46], [7.54, 5.5, 5.75], [3.04, 10.81, 9.38], [5.61, 10.03, 10.75], [7.35, 2.87, 9.82], [9.54, 10.01, 2.78], [7.32, 0.32, 8.62], [5.43, 4.58, 6.45], [9.77, 9.61, 0.43], [8.61, 1.64, 3.39], [10.29, 0.22, 9.07], [9.84, 4.38, 9.86], [1.01, 5.76, 8.47], [6.7, 9.51, 6.32], [5.51, 4.4, 0.45], [0.89, 3.91, 4.01], [0.35, 6.67, 4.49], [3.83, 8.9, 1.96], [0.92, 8.88, 8.19], [2.76, 4.08, 10.07], [6.55, 1.67, 1.19], [0.94, 8.62, 2.62], [1.91, 1.7, 5.43], [10.71, 2.99, 1.54], [8.9, 8.1, 5.09], [9.67, 7.27, 9.35]]}}, "density": {"method": "The volume that VASP's r²SCAN+rVV10 gave after the learned potential's quench.", "known_error": "It was 4% from the measured density (root mean square) in 45 oxide glasses and dense films.", "g_per_cm3": 2.47}, "thermal_conductivity": {"method": "Calculated by the harmonic theory of Allen and Feldman, in r²SCAN+rVV10 without spin, by our plane-wave PAW DFT code. That relaxed the cell's atoms again at its volume, to 0.003 eV/Å, and found its force constants by perturbation theory, at 500 eV and Γ. They were interpolated to 4×4×4 wavevectors, with the long-ranged forces of the Born charges. A mode's diffusivity sums its couplings to the others by the heat flux, and we gave that sum's delta function a Gaussian's standard deviation of 1.6 meV, which is four spacings of the lower half of the modes. The modes have Bose–Einstein statistics, and the structure is frozen at every temperature. Anharmonicity, the long free paths of sound waves, any electrons' heat and a film's interfaces are left out.", "known_error": "It usually reads low, and it failed its check on films. For about 55 bulk oxide glasses at room temperature, it gave a median 0.8 of the measured value, and 0.65 to 1.1 for eight in ten. About a quarter of those were measured as diffusivities, which we multiplied by our own heat capacities. For 19 oxide and nitride films the median was 0.8 too, but that range was 0.5 to 1.6, and it predicted the changes between one laboratory's films no better than assuming none. In–Zn and In–Ga–Zn oxides read 0.45 to 0.75, and no oxide of Hf or Zr could be checked. Other temperatures are nearly unchecked, and the cold values can be much lower still, as Si₃N₄'s was at 100 K.", "at_300_k_w_per_m_k": 0.93, "along_x_y_and_z_at_300_k_w_per_m_k": [0.892, 1.03, 0.869], "by_temperature_w_per_m_k": {"100 K": 0.44, "150 K": 0.626, "200 K": 0.758, "250 K": 0.856, "300 K": 0.93, "400 K": 1.03, "500 K": 1.1, "600 K": 1.14}}, "dielectric_response": {"method": "Perturbation theory in r²SCAN+rVV10 by our DFT code, on a shifted 2×2×2 mesh, with the ions' part from the harmonic modes at Γ. One soft mode can dominate that part in a cell.", "known_error": "These weren't themselves checked against measurements. In 356 oxide cells both constants were a median 2% above those of a method in VASP, whose static constant erred by about 25% against measured oxides. That one was 1.6 to 1.8 times too high for five of nine films with much La or Zr, and only 0.4 to 0.6 of the four highest measured constants, those of Nb₂O₅, SrTa₂O₆, LaLuO₃ and a bismuth borate.", "electronic_dielectric_constant": 2.46, "static_dielectric_constant": 5.07, "mean_born_charges_e": {"B": 2.1, "Ca": 2.35, "N": -1.96, "O": -1.68, "Si": 3.24}}, "run_times": ["r²SCAN+rVV10 relaxation, perturbation theory with a field and Allen–Feldman sums in our DFT code (102 atoms): 447 s on 16 vCPUs (AMD EPYC)."]}